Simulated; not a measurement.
{"formula": "Na2CS3", "space_group": "C2/c", "property": "electric field gradients and quadrupole couplings", "method": {"name": "r²SCAN", "program": "dft", "known_error": "In our tests on 74 crystals, 83 quadrupole couplings of various elements lay typically 10% from the measured ones, and within 25% four times in five, though small ones can be far off."}, "notes": ["The gradients are for atoms at rest. Vzz is the tensor's principal value of largest size. A coupling is the size of eQVzz/h, for the isotope's tabulated quadrupole moment Q (Stone, IAEA, INDC(NDS)-0833, 2021). A site's number counts its element's sites in the structure's order.", "The remaining notes are on the crystal's structure and ground state.", "The gap in r²SCAN is typically 20 to 30% too narrow, by our tests."], "caution": "Some of these results are doubtful; see the notes after them.", "structure": {"cell": {"a": 10.006, "b": 6.329, "c": 8.511, "beta": 107.14}, "sites": [["Na", "8f", 0.1293, 0.2013, 0.108], ["C", "4e", 0, 0.5886, 0.25], ["S", "4e", 0, 0.8607, 0.25], ["S", "8f", 0.132, 0.4512, 0.3873]], "relaxed_in": "r²SCAN", "starting_structure": "a calculated one from the Materials Project"}, "values": {"sites": {"Na": {"Vzz_1e21_V_per_m2": 0.49, "asymmetry": 0.83, "Vzz_axis": "at 72° to its shortest bond (to S)", "isotope": "23Na", "quadrupole_coupling_size_MHz": 1.23, "highest_NQR_line_MHz": 0.682}, "C": {"Vzz_1e21_V_per_m2": 3.37, "asymmetry": 0.09}, "S1": {"Vzz_1e21_V_per_m2": 18.9, "asymmetry": 0.82, "isotope": "33S", "quadrupole_coupling_size_MHz": 31.8, "highest_NQR_line_MHz": 17.6}, "S2": {"Vzz_1e21_V_per_m2": 18.7, "asymmetry": 0.81, "isotope": "33S", "quadrupole_coupling_size_MHz": 31.4, "highest_NQR_line_MHz": 17.3}}}, "ground_state": {"method": "r²SCAN", "program": "dft", "energy_above_hull_meV_per_atom": 98, "magnetic_order": "none"}, "notes_on_the_results": {"notes": ["Where the asymmetry is near 1, Vzz's sign and axis say little."]}, "run_times": {"this_property": ["r²SCAN single point with electric field gradients (12 atoms, 180 k-points): 13 s on 4 vCPUs (AMD EPYC)."]}}